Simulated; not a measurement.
{"formula": "YAu4GaAl2", "space_group": "R-3m", "property": "relaxed structure and formation energy", "method": {"name": "r²SCAN", "program": "our DFT code", "known_error": "On alloys and other crystals with few anions or none in our tests, it missed measured formation enthalpies by 0.05 eV per atom and volumes by 1.5% on average. Its competing phases and elements may have used any of our builds. Put on one zero, their energies agreed within 0.13 meV per atom in nine of ten, but about one magnetic run in fifty ended in another state."}, "notes": ["A learned potential took the relaxation's first steps, and DFT finished it. No distortion of lower symmetry was looked for, except any that an order of spins or orbitals brings, so the crystal may be unstable against one.", "The values with spin–orbit coupling rest on a further run, with no atom moved. All the others leave it out. In our tests on six compounds, our DFT code and VASP differed by 0.01 eV per atom on average in the coupling's effect on the formation energy.", "The hull is built from a list of measured and predicted phases of these elements, in the same method. Most of those were relaxed by a learned potential and then loosely by DFT, which in a few left the potential's cell as it was.", "In our tests the cohesive energies of 22 transition metals missed by 0.4 eV per atom on average, and a compound carries its elements' errors in proportion.", "The states at the Fermi level are averaged over about 0.1 eV.", "A label such as Au1 counts that element's sites, in the structure's order.", "The formation energy is relative to hcp Y (ferromagnetic in r²SCAN, unlike the real metal; the moments lower that metal by about 40 meV per Y atom), fcc Au, α-Ga and fcc Al.", "Our list of phases has no other structure of this formula, so none was compared."], "values": {"formation_energy_eV_per_atom": -0.506, "energy_above_hull_meV_per_atom": 105, "cohesive_energy_eV_per_atom": 3.98, "band_gap_eV": 0.0, "states_at_fermi_level_per_eV_per_atom": 0.29, "unenhanced_sommerfeld_coefficient_mJ_per_K2_per_mol_of_atoms": 0.68, "density_g_per_cm3": 11.03, "volume_Å3_per_atom": 18.83, "magnetic_order": "none", "formation_energy_with_spin_orbit_eV_per_atom": -0.527, "band_gap_with_spin_orbit_eV": 0.0, "states_at_fermi_level_with_spin_orbit_per_eV_per_atom": 0.29, "dimensions_of_bonding": 3, "is_polar": false, "nearest_neighbours_Å": {"Au–Al": 2.59, "Au–Ga": 2.75, "Y–Au": 3.03}, "neighbours": {"Y": "6 Au at 3.03 Å and 6 Al at 3.54 Å [2 more Au at 3.53 Å]", "Au1": "4 Al (3 at 2.67 and 1 at 3.41 Å), 3 Ga at 2.75 Å and 3 Au at 3.05 Å", "Au2": "3 Al at 2.59 Å, 1 Ga at 2.98 Å, 3 Y at 3.03 Å and 3 Au at 3.05 Å", "Ga": "8 Au (6 at 2.75 and 2 at 2.98 Å)", "Al": "7 Au (3 at 2.59, 3 at 2.67 and 1 at 3.41 Å), 3 Ga at 3.32 Å and 3 Y at 3.54 Å"}, "lowest_mixture_of_other_formulas": [{"formula": "Y2Au9Al3", "space_group": "C2/c", "share_of_atoms": 0.477, "formation_energy_eV_per_atom": -0.651, "structure_is_from": "Alexandria"}, {"formula": "YAu2Ga2", "space_group": "P4/nmm", "share_of_atoms": 0.284, "formation_energy_eV_per_atom": -0.667, "structure_is_from": "OQMD"}, {"formula": "AuAl2", "space_group": "Fm-3m", "share_of_atoms": 0.204, "formation_energy_eV_per_atom": -0.483, "structure_is_from": "the Materials Project"}, {"formula": "AuGaAl", "space_group": "P4/nmm", "share_of_atoms": 0.034, "formation_energy_eV_per_atom": -0.355, "structure_is_from": "OQMD"}], "energy_above_that_mixture_meV_per_atom": 105}, "structure": {"cell": {"a": 4.286, "c": 28.399}, "sites": [["Y", "3a", 0, 0, 0], ["Au", "6c", 0, 0, 0.1244], ["Au", "6c", 0, 0, 0.3952], ["Ga", "3b", 0, 0, 0.5], ["Al", "6c", 0, 0, 0.2444]], "relaxed_in": "r²SCAN", "before_relaxation": {"source": "a calculated one from the Alexandria database", "space_group": "R-3m", "cell": {"a": 4.369, "c": 27.86}, "sites": [["Y", "3a", 0, 0, 0], ["Au", "6c", 0, 0, 0.1245], ["Au", "6c", 0, 0, 0.3944], ["Ga", "3b", 0, 0, 0.5], ["Al", "6c", 0, 0, 0.2469]]}}, "notes_on_the_results": {"notes": ["No lower state came from starting with parallel spins."]}, "run_times": {"relaxation_and_ground_state": ["The learned potential PET-MAD, first guess at the structure, which DFT may not use (8 atoms): 15 s on 4 vCPUs (Intel Xeon).", "Our DFT code, r²SCAN single point, 5 runs (8 atoms): from 4 s (64 k-points, spin-polarised) to 12 s (256 k-points, spin-polarised, light settings) on 4 vCPUs, summing to 37 s.", "Our DFT code, r²SCAN relaxation (8 atoms, 338 k-points, 7 steps): 10 s on 16 vCPUs (AMD EPYC).", "Our DFT code, r²SCAN single point with band energies (8 atoms, 392 k-points, bands at 156 k-points): 8 s on 16 vCPUs (AMD EPYC).", "Our DFT code, r²SCAN single point with density of states (8 atoms, 121 k-points, 968-point k-mesh for the density of states): 8 s on 4 vCPUs (AMD EPYC).", "Our DFT code, r²SCAN+SOC single point with density of states (8 atoms, 121 k-points, 968-point k-mesh for the density of states): 14 s on 16 vCPUs (AMD EPYC).", "Together these used 13 vCPU-minutes."]}}